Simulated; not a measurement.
{"material": "amorphous In₅₇Hf₂₅Zn₁₈ oxide", "nominal_atomic_percent": {"Hf": 9.86, "In": 22.49, "O": 60.55, "Zn": 7.1}, "how_its_cells_were_made": "The learned potential PET-MAD-S 1.6 cooled 6 melts of about 98 atoms (starting temperature 4000 to 4400 K) at 87 to 97 K/ps, with its pressure corrected to DFT's, to 45% of their starting temperature, and then to 300 K in a few ps. VASP, in r²SCAN+rVV10 without spin, then relaxed each glass's atoms and volume at 0 K. Springs kept the hot anions from pairing. So fast a quench leaves more disorder than a real glass has, and the composition may really crystallise or unmix.", "cell": "Number 5 of 6. One cell's values scatter about the glass's.", "atoms_in_the_cell": {"Hf": 10, "In": 22, "O": 60, "Zn": 7}, "structure": {"method": "A learned potential's quench, last relaxed in r²SCAN+rVV10 by our DFT code.", "cubic_cell_side_angstrom": 10.885, "positions_angstrom": {"Hf": [[0.42, 0.01, 4.41], [2.81, 8.39, 3.55], [8.76, 5.34, 6.59], [3.64, 0.68, 4.36], [3.9, 1.01, 8.24], [3.91, 4.74, 2.89], [10.03, 5.47, 0.39], [2.24, 6.6, 0.77], [5.77, 6.53, 5.79], [1.42, 10.63, 1.16]], "In": [[7.53, 5.56, 3.24], [6.17, 9.22, 2.73], [9.69, 2.4, 1.51], [6.91, 4.03, 0.39], [2.98, 5.54, 5.89], [0.93, 10.66, 8.71], [0.85, 2.64, 6.66], [6.35, 0.9, 5.97], [0.13, 5.47, 3.76], [3.42, 8.89, 6.8], [8.99, 2.54, 4.76], [10.08, 8.14, 2.77], [3.61, 2.5, 0.53], [8.03, 8.72, 5.2], [0.88, 5.5, 8.23], [6.64, 9.23, 8.43], [4.88, 6.61, 9.12], [0.46, 8.09, 6.1], [4.24, 9.46, 10.55], [5.7, 3.67, 8.37], [1.38, 2.77, 3.01], [8.84, 2.82, 8.75]], "O": [[8.08, 3.13, 2.95], [10.61, 10.14, 2.49], [9.22, 3.65, 10.75], [5.27, 8.04, 7.37], [6.51, 7.56, 4.05], [5.57, 4.93, 10.04], [2.06, 7.08, 7.16], [0.26, 6.73, 1.64], [8.21, 8.64, 1.83], [7.67, 7.19, 6.62], [10.08, 4.26, 5.26], [7.5, 10.15, 6.74], [5.71, 2.33, 1.02], [5.43, 10.8, 9.2], [2.97, 4.67, 1.03], [3.05, 0.35, 0.13], [2.23, 8.68, 1.54], [5.13, 2.15, 7.11], [7.69, 4.52, 7.97], [4.66, 5.1, 4.73], [0.89, 1.74, 1.16], [10.61, 9.37, 7.61], [0.25, 9.99, 10.55], [4.24, 10.86, 6.23], [4.83, 5.46, 7.35], [8.37, 9.28, 9.53], [9.24, 6.64, 3.99], [7.48, 10.4, 3.95], [3.97, 2.6, 9.42], [10.01, 9.26, 4.86], [2.09, 4.23, 7.13], [9.86, 0.98, 8.82], [3.46, 2.58, 2.7], [1.05, 7.38, 4.15], [10.5, 1.03, 5.97], [7.02, 2.42, 9.64], [6.03, 8.02, 10.11], [10.39, 1.67, 3.46], [5.69, 10.17, 1.01], [10.76, 4.17, 2.12], [2.03, 4.6, 4.05], [1.9, 1.71, 4.91], [3.86, 7.51, 5.18], [1.91, 9.6, 5.32], [3.34, 7.47, 10.26], [2.08, 10.85, 3.12], [5.42, 1.56, 4.24], [0.95, 5.67, 10.25], [8.1, 5.7, 1.24], [4.33, 9.75, 3.63], [10.24, 6.64, 7.22], [8.44, 0.83, 0.86], [10.35, 3.91, 7.81], [9.27, 6.78, 10.03], [5.83, 4.61, 2.34], [1.92, 1.35, 7.89], [7.24, 5.06, 5.25], [2.97, 9.87, 8.6], [3.42, 6.7, 2.55], [8.05, 1.99, 6.48]], "Zn": [[9.21, 0.17, 7.16], [7.8, 7.82, 0.09], [6.2, 2.55, 2.86], [8.62, 10.57, 2.37], [9.69, 8.06, 8.7], [6.46, 0.86, 10.83], [9.31, 10.73, 10.33]]}}, "density": {"method": "The volume that VASP's r²SCAN+rVV10 gave after the learned potential's quench.", "known_error": "It was 4% from the measured density (root mean square) in 45 oxide glasses and dense films.", "g_per_cm3": 7.38}, "thermal_conductivity": {"method": "Calculated by the harmonic theory of Allen and Feldman, in r²SCAN+rVV10 without spin, by our plane-wave PAW DFT code. That relaxed the cell's atoms again at its volume, to 0.003 eV/Å, and found its force constants by perturbation theory, at 500 eV and Γ. They were interpolated to 4×4×4 wavevectors, with the long-ranged forces of the Born charges. A mode's diffusivity sums its couplings to the others by the heat flux, and we gave that sum's delta function a Gaussian's standard deviation of 1 meV, which is four spacings of the lower half of the modes. The modes have Bose–Einstein statistics, and the structure is frozen at every temperature. Anharmonicity, the long free paths of sound waves, any electrons' heat and a film's interfaces are left out.", "known_error": "It usually reads low, and it failed its check on films. For about 55 bulk oxide glasses at room temperature, it gave a median 0.8 of the measured value, and 0.65 to 1.1 for eight in ten. About a quarter of those were measured as diffusivities, which we multiplied by our own heat capacities. For 19 oxide and nitride films the median was 0.8 too, but that range was 0.5 to 1.6, and it predicted the changes between one laboratory's films no better than assuming none. In–Zn and In–Ga–Zn oxides read 0.45 to 0.75, and no oxide of Hf or Zr could be checked. Other temperatures are nearly unchecked, and the cold values can be much lower still, as Si₃N₄'s was at 100 K.", "at_300_k_w_per_m_k": 0.783, "along_x_y_and_z_at_300_k_w_per_m_k": [0.84, 0.743, 0.765], "by_temperature_w_per_m_k": {"100 K": 0.425, "150 K": 0.565, "200 K": 0.665, "250 K": 0.735, "300 K": 0.783, "400 K": 0.841, "500 K": 0.872, "600 K": 0.89}}, "dielectric_response": {"method": "Perturbation theory in r²SCAN+rVV10 by our DFT code, on a shifted 2×2×2 mesh, with the ions' part from the harmonic modes at Γ. One soft mode can dominate that part in a cell.", "known_error": "These weren't themselves checked against measurements. In 356 oxide cells both constants were a median 2% above those of a method in VASP, whose static constant erred by about 25% against measured oxides. That one was 1.6 to 1.8 times too high for five of nine films with much La or Zr, and only 0.4 to 0.6 of the four highest measured constants, those of Nb₂O₅, SrTa₂O₆, LaLuO₃ and a bismuth borate.", "electronic_dielectric_constant": 4.28, "static_dielectric_constant": 16.8, "mean_born_charges_e": {"Hf": 4.87, "In": 3.27, "O": -2.26, "Zn": 2.17}}, "run_times": ["r²SCAN+rVV10 relaxation, perturbation theory with a field and Allen–Feldman sums in our DFT code (99 atoms): 728 s on 16 vCPUs (AMD EPYC)."]}